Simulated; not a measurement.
{"formula": "CaMg3O4", "space_group": "Cmmm", "property": "infrared spectrum", "method": {"name": "r²SCAN, from the harmonic vibrations at Γ and the Born charges", "program": "dft", "known_error": "In our tests of r²SCAN on 200 measured infrared and Raman lines of 41 crystals, half of the frequencies were within 1.6% and nine in ten within 7%, soft ones worst, but no intensity was compared with a measurement."}, "notes": ["By symmetry, the optical modes are 2Ag + 2B1g + B2g + B3g, seen in Raman spectra alone; 4B1u + 5B2u + 5B3u, seen in infrared spectra alone; and Au, seen in neither.", "Only a few kinds of bond are examined in naming a mode's motion, so it may also stretch others.", "The lines are at their harmonic, transverse frequencies. Stability away from Γ wasn't calculated. Intensities are areas, averaged over directions and for a mole of the formula as it's written. A relative one has the largest as 100, and is null where symmetry forbids the line. Brackets give the direction of the field that is absorbed. Only the main shares of the kinetic energy are given.", "The remaining notes are on the crystal's structure and ground state.", "The gap in r²SCAN is typically 20 to 30% too narrow, by our tests."], "structure": {"cell": {"a": 6.194, "b": 8.747, "c": 3.089}, "sites": [["Ca", "2a", 0, 0, 0], ["Mg", "2b", 0.5, 0, 0], ["Mg", "4f", 0.25, 0.25, 0.5], ["O", "4h", 0.268, 0, 0.5], ["O", "4i", 0, 0.2588, 0]], "relaxed_in": "r²SCAN", "starting_structure": "a calculated one from the Alexandria database"}, "values": {"infrared_active_lines": 14, "strongest_line_cm-1": 288, "its_intensity_km_per_mol": 1105, "total_intensity_km_per_mol": 5130, "highest_polar_longitudinal_frequency_cm-1": 682, "lines": [{"frequency_cm-1": 208, "symmetry": "B3u (∥ a)", "relative_intensity": 0, "raman_active": false, "kinetic_energy": "Mg 66%, Ca 31%"}, {"frequency_cm-1": 216, "symmetry": "Au", "relative_intensity": null, "raman_active": false, "kinetic_energy": "Mg 100%"}, {"frequency_cm-1": 238, "symmetry": "B2u (∥ b)", "relative_intensity": 0, "raman_active": false, "kinetic_energy": "Mg 64%, Ca 34%"}, {"frequency_cm-1": 242, "symmetry": "B1g", "relative_intensity": null, "raman_active": true, "kinetic_energy": "O 100%", "motion": "stretches Mg–O"}, {"frequency_cm-1": 243, "symmetry": "B1u (∥ c)", "relative_intensity": 1, "raman_active": false, "kinetic_energy": "Ca 66%, Mg 23%"}, {"frequency_cm-1": 266, "symmetry": "B1u (∥ c)", "relative_intensity": 24, "raman_active": false, "kinetic_energy": "Mg 91%"}, {"frequency_cm-1": 266, "symmetry": "B3g", "relative_intensity": null, "raman_active": true, "kinetic_energy": "O 100%", "motion": "stretches Mg–O"}, {"frequency_cm-1": 281, "symmetry": "B3u (∥ a)", "relative_intensity": 44, "raman_active": false, "kinetic_energy": "Mg 81%, O 19%", "motion": "stretches Mg–O"}, {"frequency_cm-1": 288, "symmetry": "B2u (∥ b)", "relative_intensity": 100, "raman_active": false, "kinetic_energy": "O 51%, Mg 49%", "motion": "stretches Mg–O"}, {"frequency_cm-1": 293, "symmetry": "B3u (∥ a)", "relative_intensity": 52, "raman_active": false, "kinetic_energy": "O 61%, Mg 30%"}, {"frequency_cm-1": 303, "symmetry": "B1u (∥ c)", "relative_intensity": 77, "raman_active": false, "kinetic_energy": "O 64%, Mg 36%", "motion": "stretches Mg–O"}, {"frequency_cm-1": 405, "symmetry": "B2u (∥ b)", "relative_intensity": 30, "raman_active": false, "kinetic_energy": "Mg 57%, Ca 27%, O 16%"}, {"frequency_cm-1": 410, "symmetry": "B2g", "relative_intensity": null, "raman_active": true, "kinetic_energy": "O 100%"}, {"frequency_cm-1": 429, "symmetry": "Ag", "relative_intensity": null, "raman_active": true, "kinetic_energy": "O 100%"}, {"frequency_cm-1": 442, "symmetry": "B1u (∥ c)", "relative_intensity": 52, "raman_active": false, "kinetic_energy": "O 81%"}, {"frequency_cm-1": 443, "symmetry": "B3u (∥ a)", "relative_intensity": 59, "raman_active": false, "kinetic_energy": "O 76%, Mg 18%"}, {"frequency_cm-1": 485, "symmetry": "B2u (∥ b)", "relative_intensity": 12, "raman_active": false, "kinetic_energy": "Mg 76%"}, {"frequency_cm-1": 499, "symmetry": "B1g", "relative_intensity": null, "raman_active": true, "kinetic_energy": "O 100%", "motion": "stretches Mg–O"}, {"frequency_cm-1": 500, "symmetry": "B3u (∥ a)", "relative_intensity": 0, "raman_active": false, "kinetic_energy": "Mg 65%, Ca 31%"}, {"frequency_cm-1": 538, "symmetry": "B2u (∥ b)", "relative_intensity": 12, "raman_active": false, "kinetic_energy": "O 81%"}, {"frequency_cm-1": 592, "symmetry": "Ag", "relative_intensity": null, "raman_active": true, "kinetic_energy": "O 100%"}]}, "ground_state": {"method": "r²SCAN", "program": "dft", "energy_above_hull_meV_per_atom": 97, "magnetic_order": "none"}, "notes_on_the_results": {"notes": ["The Born charges, as means over directions and each element's atoms, are 2.27 for Ca, 2.05 for Mg and −2.10 for O."]}, "run_times": {"this_property": ["r²SCAN DFPT Γ-point phonons, permittivity and Born charges with their ground state (8 atoms, 120 k-points, further k-points of its own for the field's response): 20 s on 4 vCPUs (Intel Xeon 6975P-C)."]}}